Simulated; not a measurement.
{"formula": "HfBe", "space_group": "Cmcm", "property": "relaxed structure and formation energy", "method": {"name": "r²SCAN", "program": "dft", "known_error": "On alloys and other crystals with few anions or none in our tests, it missed measured formation enthalpies by 0.05 eV per atom and volumes by 1.5% on average. Its competing phases and elements may have used one too. Put on one zero, their energies agreed within 0.13 meV per atom in nine of ten, but about one magnetic run in fifty ended in another state."}, "notes": ["A learned potential took the relaxation's first steps, and DFT finished it. No distortion of lower symmetry was looked for, except any that an order of spins or orbitals brings, so the crystal may be unstable against one.", "The values with spin–orbit coupling rest on a further run, with no atom moved and the spins started along c. All the others leave it out.", "The hull is built from a list of measured and predicted phases of these elements, in the same method. Most of those were relaxed by a learned potential and then loosely by DFT, which in a few left the potential's cell as it was.", "In our tests the cohesive energies of 22 transition metals missed by 0.4 eV per atom on average, and a compound carries its elements' errors in proportion.", "The states at the Fermi level are averaged over about 0.1 eV.", "The formation energy is relative to hcp Hf and hcp Be.", "A real form can lie above another if it is made at high pressure or temperature. DFT can also misrank two forms, as r²SCAN puts rutile above anatase, and hcp Co above bcc."], "caution": "Some of these results are doubtful; see the notes after them.", "structure": {"cell": {"a": 3.317, "b": 10.032, "c": 3.729}, "sites": [["Hf", "4c", 0, 0.1503, 0.25], ["Be", "4c", 0, 0.439, 0.25]], "relaxed_in": "r²SCAN", "before_relaxation": {"source": "a calculated one from the Materials Project", "space_group": "Cmcm", "cell": {"a": 3.303, "b": 10.054, "c": 3.729}, "sites": [["Hf", "4c", 0, 0.151, 0.25], ["Be", "4c", 0, 0.4397, 0.25]]}}, "values": {"formation_energy_eV_per_atom": -0.105, "energy_above_hull_meV_per_atom": 45, "cohesive_energy_eV_per_atom": 5.19, "band_gap_eV": 0.0, "states_at_fermi_level_per_eV_per_atom": 0.84, "unenhanced_sommerfeld_coefficient_mJ_per_K2_per_mol_of_atoms": 1.99, "density_g_per_cm3": 10.04, "volume_Å3_per_atom": 15.51, "magnetic_order": "ferromagnetic", "kind_of_order_is_decided_in_this_method": false, "net_moment_μB_per_formula_unit": 0.3, "formation_energy_with_spin_orbit_eV_per_atom": -0.11, "band_gap_with_spin_orbit_eV": 0.0, "states_at_fermi_level_with_spin_orbit_per_eV_per_atom": 0.87, "dimensions_of_bonding": 3, "is_polar": false, "nearest_neighbours_Å": {"Be–Be": 2.23, "Hf–Be": 2.65}, "neighbours": {"Hf": "7 Be (4 at 2.65, 2 at 2.69 and 1 at 2.90 Å) and 6 Hf (4 at 3.20 and 2 at 3.32 Å)", "Be": "2 Be at 2.23 Å (113° apart) and 7 Hf (4 at 2.65, 2 at 2.69 and 1 at 2.90 Å)"}, "lowest_mixture_of_other_formulas": [{"formula": "HfBe5", "space_group": "P6/mmm", "share_of_atoms": 0.6, "formation_energy_eV_per_atom": -0.251, "structure_is_from": "the Materials Project"}, {"formula": "Hf", "share_of_atoms": 0.4}], "energy_above_that_mixture_meV_per_atom": 45}, "notes_on_the_results": {"notes": ["Another structure of this formula, one built by analogy in space group Pm-3m, lies 7 meV per atom below the crystal. That structure has a formation energy of −0.112 eV per atom and 15.1 Å³ per atom, and is listed with 2 atoms in its primitive cell. On its own mesh of k-points, that structure's gap is zero in r²SCAN.", "The relaxed crystal is itself among the listed phases, one from the Materials Project, and the Materials Project or the COD lists a sample in its space group.", "The magnetic order is undecided, since the lowest states are too close to rank with confidence. DFT often gives a metal weak moments that the real one lacks, so this one's may not be real."]}, "run_times": {"relaxation_and_ground_state": ["r²SCAN single point, 8 runs: from 7 s (4 atoms, 144 k-points, spin-polarised) to 24 s (8 atoms, 336 k-points, spin-polarised, light settings) on 4 vCPUs (AMD EPYC), summing to 1.9 min.", "r²SCAN single point, 2 runs (8 atoms, spin-polarised, light settings): 9 s (336 k-points) and 10 s (378 k-points) on 16 vCPUs (AMD EPYC).", "r²SCAN relaxation, 3 runs (4 atoms): from 7 s (576 k-points, spin-polarised, 6 steps) to 37 s (3,600 k-points, spin-polarised, 5 steps) on 16 vCPUs (AMD EPYC), summing to 63 s.", "r²SCAN relaxation (4 atoms, 576 k-points, 6 steps): 8 s on 4 vCPUs (AMD EPYC).", "r²SCAN single point with band energies (4 atoms, 3,600 k-points, bands at 532 k-points, spin-polarised): 20 s on 16 vCPUs (AMD EPYC).", "r²SCAN single point with density of states (4 atoms, 2,304 k-points, spin-polarised): 13 s on 16 vCPUs (AMD EPYC).", "r²SCAN+SOC single point with density of states (4 atoms, 2,304 k-points): 1.7 min on 16 vCPUs (AMD EPYC).", "Together these used 66 vCPU-minutes."]}}